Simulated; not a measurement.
{"formula": "Mn3Sn", "space_group": "P6_3/mmc", "property": "lattice thermal conductivity", "of": {"temperature_K": 300}, "method": {"name": "the phonons' Boltzmann equation with three-phonon, four-phonon and isotope scattering but none by electrons or spins, and wave-like tunnelling between branches, on forces from r²SCAN", "program": "The DFT code, phono3py 4.13 and FourPhonon 1.3, with our own scripts for the force constants", "known_error": "In our test on six metals, against the lattice's part in published calculations that have the electrons' scattering, three came within 15% and three were about 2 to 4 times too high, and four carbides and nitrides that we checked for their high values were 4 to 9 times too high."}, "notes": ["The conductivity is a mean over directions, for the perfect lattice as it is at 0 K, whether or not that survives to this temperature.", "The force constants were fitted to the forces in 40 randomly displaced supercells, without the long-range forces of Born charges, which need a gap.", "In r²SCAN the crystal has no gap, or one of under 0.1 eV. Heat that electrons carry, which is most of a good metal's, is left out, and so is their scattering of phonons. In our test, InAs, InSb and black phosphorus, whose calculated gaps are under 0.1 eV, came within 13% of their measured conductivities. Cu, TiC and θ-TaN came within 15% of the lattice's part in published calculations that have that scattering, but W was 4 times as high. Al was about 2 to 3.5 times as high as published even without it.", "The strongest bonds set the cubic forces' share, which says little of a loosely held atom.", "The carriers' medians are weighted by the heat that each mode carries, and that of the free path needn't be the product of the other two. These medians follow whichever modes still carry the heat, so more scattering can raise them.", "Branches are counted from the lowest at each wavevector.", "The phonons' mesh has 1,573 wavevectors, and a listed mode's share of the heat is that of all its equivalent wavevectors together. The modes nearest Γ also stand for the longer waves that the mesh misses, so their shares, and those of the lowest frequencies, depend on the mesh.", "Tunnelling between branches is in the conductivity, and is left out of the shares of the heat and of the medians. Tunnelling isn't calculated again for any figure in grains, with one isotope or without four-phonon scattering.", "The grains' walls are taken to scatter every phonon.", "The heat capacity and the diffusivity too are the vibrations' alone.", "The supercells' electrons are smeared by 0.2 eV, which weakens any anomaly that comes from the Fermi surface.", "Wavevectors q are in the reciprocal axes of the conventional cell.", "The values leave out spin–orbit coupling.", "The remaining notes are on the crystal's structure and ground state.", "A real form can lie above another if it is made at high pressure or temperature. DFT can also misrank two forms, as r²SCAN puts rutile above anatase, and hcp Co above bcc.", "r²SCAN can give a metal moments that are too large, or that the real one lacks, and can choose the wrong order.", "r²SCAN's large moments on Mn made several metals' volumes over 5% too large in our tests."], "caution": "The crystal's structure or ground state is in some doubt; see the notes after the results.", "values": {"conductivity_W_per_m_K": 5.5, "conductivity_by_axis_W_per_m_K": {"a": 4.9, "b": 4.9, "c": 6.7}, "isotopically_pure_conductivity_W_per_m_K": 5.5, "conductivity_in_100_nm_grains_W_per_m_K": 4.4, "lattice_thermal_diffusivity_mm2_per_s": 2.3, "isochoric_heat_capacity_MJ_per_m3_K": 2.39, "heat_carriers": {"median_free_path_nm": 11, "median_speed_km_per_s": 2.2, "median_lifetime_ps": 5.9, "percent_of_heat_capacity_that_carries_half_the_heat": 4.3}, "frequency_below_which_heat_is_carried_cm-1": {"50%": 85, "90%": 170}, "percent_of_heat_by_frequency_cm-1": {"0 to 20": 4, "20 to 40": 16, "40 to 60": 13, "60 to 80": 13, "80 to 100": 16, "100 to 120": 7, "120 to 140": 8, "140 to 160": 8, "160 to 180": 8, "180 to 200": 5, "over 200": 2}, "percent_of_heat_by_branch": {"1": 17, "2": 19, "3": 24, "4": 3, "5": 3, "6": 2, "7 to 24": 32}, "modes_that_carry_the_most_heat": [{"branch": 3, "at": "q = (1/11, 0, 1/13)", "equivalent_wavevectors": 12, "frequency_cm-1": 37, "speed_km_per_s": 4.4, "lifetime_ps": 24, "percent_of_heat": 3.3}, {"branch": 3, "at": "q = (1/11, 0, 0)", "equivalent_wavevectors": 6, "frequency_cm-1": 27, "speed_km_per_s": 4.3, "lifetime_ps": 37, "percent_of_heat": 2.9}, {"branch": 2, "at": "q = (1/11, 0, 0)", "equivalent_wavevectors": 6, "frequency_cm-1": 17, "speed_km_per_s": 2.7, "lifetime_ps": 61, "percent_of_heat": 1.8}, {"branch": 2, "at": "q = (1/11, 0, 1/13)", "equivalent_wavevectors": 12, "frequency_cm-1": 23, "speed_km_per_s": 2.8, "lifetime_ps": 30, "percent_of_heat": 1.6}, {"branch": 1, "at": "q = (1/11, 0, 1/13)", "equivalent_wavevectors": 12, "frequency_cm-1": 21, "speed_km_per_s": 2.6, "lifetime_ps": 31, "percent_of_heat": 1.5}, {"branch": 3, "at": "q = (0, 0, 1/13)", "equivalent_wavevectors": 2, "frequency_cm-1": 26, "speed_km_per_s": 4.7, "lifetime_ps": 47, "percent_of_heat": 1.4}, {"branch": 3, "at": "q = (1/11, 1/11, 1/13)", "equivalent_wavevectors": 12, "frequency_cm-1": 52, "speed_km_per_s": 4.2, "lifetime_ps": 12, "percent_of_heat": 1.3}, {"branch": 1, "at": "q = (1/11, 0, 0)", "equivalent_wavevectors": 6, "frequency_cm-1": 15, "speed_km_per_s": 2.4, "lifetime_ps": 52, "percent_of_heat": 1.3}], "heat_capacity_weighted_anharmonic_linewidth_percent_of_frequency": 1.0, "cubic_forces_at_classical_thermal_displacements_percent_of_harmonic": 18, "four_phonon_percent_of_heat_carrying_phonons_scattering": 11, "tunnelling_percent_of_conductivity": 4}, "structure": {"cell": {"a": 5.743, "c": 4.621}, "sites": [["Mn", "6h", 0.8381, 0.6762, 0.25], ["Sn", "2c", "1/3", "2/3", 0.25]], "relaxed_in": "r²SCAN", "starting_structure": "a measured one from the Crystallography Open Database"}, "ground_state": {"method": "r²SCAN", "program": "dft", "energy_above_hull_meV_per_atom": 17, "magnetic_order": "antiferromagnetic"}, "notes_on_the_results": {"notes": ["The forces are those of its antiferromagnetic order at 0 K. Its spins then have less symmetry than the crystal, so the fit averages the force constants over their domains, and misses the harmonic forces by 9.7%. Heat that the spins carry is left out, and so is their scattering of phonons.", "The conductivity would be 14% higher without four-phonon scattering, and 2% lower in the relaxation-time approximation.", "Our own correction for the longest sound waves, which phono3py's mesh samples poorly, gives 6% of the conductivity.", "A separate calculation of its harmonic spectrum, by frozen waves, found no imaginary mode at its own wavevectors.", "The remaining notes are on the crystal's structure and ground state.", "The crystal lies 17 meV per atom above another structure of this formula, one built by analogy with a form of Ni₃Sn, in space group Pm-3m.", "A non-collinear magnetic order, of which none was calculated, is likely to be lower.", "In its magnetic order, a distortion strains the crystal by up to 0.4% and shifts atoms by up to 0.04 Å, which is averaged out in the structure that is given."]}, "run_times": {"this_property": ["Drawing of randomly displaced supercells: 1 s on 4 vCPUs (AMD EPYC).", "r²SCAN single point, 42 runs (spin-polarised): from 4.8 min (48 atoms, 36 k-points) to 2.3 h (80 atoms, 30 k-points) on 16 vCPUs, summing to 19 h.", "r²SCAN single point, 2 runs (80 atoms, 48 k-points, spin-polarised): 18 min each on 32 vCPUs (AMD EPYC).", "phono3py and FourPhonon, phonon Boltzmann transport with three-phonon scattering and randomly sampled four-phonon processes, after a fit of force constants to given forces (8 atoms, 1,573 three-phonon q-points): 2.4 min on 16 vCPUs (Intel Xeon).", "Together these used 321 vCPU-hours."]}}